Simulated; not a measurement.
{"formula": "Ba6Sr2RhPt", "space_group": "Fm-3m", "property": "electric field gradients and quadrupole couplings", "method": {"name": "r²SCAN", "program": "dft", "known_error": "In our tests on 74 crystals, 83 quadrupole couplings of various elements lay typically 10% from the measured ones, and within 25% four times in five, though small ones can be far off."}, "notes": ["The gradients are for atoms at rest. Vzz is the tensor's principal value of largest size. A coupling is the size of eQVzz/h, for the isotope's tabulated quadrupole moment Q (Stone, IAEA, INDC(NDS)-0833, 2021).", "Spin–orbit coupling is left out, which can move the gradients at and beside Pt. In our tests it moved some heavy elements' by next to nothing, and Bi's in Bi₂Se₃ by over half."], "values": {"sites": {"Ba": {"Vzz_1e21_V_per_m2": -8.63, "asymmetry": 0.0, "Vzz_axis": "along ⟨100⟩ (along its bonds to Pt and Rh)", "isotope": "137Ba", "quadrupole_coupling_size_MHz": 49.2, "highest_NQR_line_MHz": 24.6}, "Sr": {"Vzz_1e21_V_per_m2": 0.0}, "Rh": {"Vzz_1e21_V_per_m2": 0.0}, "Pt": {"Vzz_1e21_V_per_m2": 0.0}}}, "structure": {"cell": {"a": 12.608}, "sites": [["Ba", "24e", 0.2472, 0, 0], ["Sr", "8c", 0.25, 0.25, 0.25], ["Rh", "4a", 0, 0, 0], ["Pt", "4b", 0.5, 0.5, 0.5]], "relaxed_in": "r²SCAN", "starting_structure": "a calculated one from the Alexandria database"}, "ground_state": {"method": "r²SCAN", "program": "dft", "energy_above_hull_meV_per_atom": 58, "magnetic_order": "none"}, "notes_on_the_results": {"notes": ["Among the atoms of Ba, Vzz lies along 3 different directions."]}, "run_times": {"this_property": ["r²SCAN single point with electric field gradients (10 atoms, 9×9×9 k-mesh): 14 s on 16 vCPUs (AMD EPYC).", "r²SCAN single point with electric field gradients (10 atoms, 7×7×7 k-mesh): 22 s on 4 vCPUs (AMD EPYC).", "Together these used 5.2 vCPU-minutes."]}}